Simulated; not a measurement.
{"formula": "GdClF2", "space_group": "Cmcm", "property": "magnetic ordering temperature, exchange couplings and magnons", "method": {"name": "r²SCAN fit to collinear orders' energies, with a classical Monte Carlo", "program": "The DFT code and UppASD 6.0.2", "known_error": "Our tests had too few crystals with such spins to give its error."}, "notes": ["These values belong to the calculated collinear order, which may well not be the real one, and another order would have others.", "The couplings are from the energies of collinear orders, with the relaxed crystal held. 17 runs were made, in cells of up to 32 atoms. The k-meshes have 24 to 72 points.", "The model leaves out anisotropy, which can hold a collinear order against a small gain.", "The Curie–Weiss temperature is much rougher than an ordering temperature, and can have the wrong sign where couplings compete.", "A coupling's neighbours are the number of such pairs that an atom of its first site has, on average.", "With the same couplings, quantum spins S would have mean-field and Curie–Weiss temperatures (S + 1)/S times as large as these classical ones.", "The model leaves out the spins' dipolar energy, which matters where they order at a few kelvin.", "The remaining notes are on the crystal's structure and ground state.", "The gap of a halide in r²SCAN is typically 25 to 35% too narrow, by our tests.", "r²SCAN can choose the wrong magnetic order, or give one to a crystal that really has none."], "caution": "Some of these results are doubtful; see the notes after them.", "structure": {"cell": {"a": 3.798, "b": 9.931, "c": 6.955}, "sites": [["Gd", "4c", 0, 0.238, 0.25], ["Cl", "4c", 0, 0.9535, 0.25], ["F", "8f", 0, 0.3199, 0.5668]], "relaxed_in": "r²SCAN", "starting_structure": "a calculated one, made by putting other elements into a structure from the Materials Project or the Crystallography Open Database and relaxing it with the learned potential PET-OMat"}, "values": {"curie_temperature_K": null, "mean_field_temperature_K": null, "curie_weiss_temperature_K": 2.3, "model_keeps_the_order": false, "magnon_bandwidth_meV": null, "mean_spins_with_what_they_induce_μB": {"Gd": 7.0}, "chief_couplings": [{"pair": "Gd–Gd", "distance_Å": 3.8, "neighbours": 2, "J_meV": 0.04}, {"pair": "Gd–Gd", "distance_Å": 3.97, "neighbours": 4, "J_meV": 0.16}, {"pair": "Gd–Gd", "distance_Å": 5.32, "neighbours": 4, "J_meV": -0.03}, {"pair": "Gd–Gd", "distance_Å": 5.87, "neighbours": 2, "J_meV": -0.01}, {"pair": "Gd–Gd", "distance_Å": 6.26, "neighbours": 2, "J_meV": 0.0}, {"pair": "Gd–Gd", "distance_Å": 6.68, "neighbours": 4, "J_meV": 0.0}, {"pair": "Gd–Gd", "distance_Å": 6.95, "neighbours": 2, "J_meV": 0.0}]}, "ground_state": {"method": "r²SCAN", "program": "dft", "energy_above_hull_meV_per_atom": 0, "magnetic_order": "ferromagnetic", "kind_of_order_is_decided_in_this_method": false}, "notes_on_the_results": {"notes": ["They are fitted to E = −Σ J e·e over pairs of unit vectors, so a positive J favours parallel spins. There are 7 couplings, out to 7.0 Å, which take in those of longer bonds. The model lacks a coupling between spins two steps apart along a row of neighbours, at 7.6 Å. The fit misses the energies by 0.00 meV per spin, where those energies span 0.76 meV per spin. One of the orders lies 0.13 meV per spin below the calculated order.", "All of one atom's couplings add up to: Gd +0.60 meV.", "Cooled in UppASD, the model ends in another collinear order, 0.13 meV per spin below this order. That gain is 30.3% of the cooled state's energy. In that state the Gd–Gd pairs at 5.32 Å that are parallel in this order have a mean cosine of −1.00, and the Gd–Gd pairs at 5.87 Å that are parallel in this order have a mean cosine of −1.00.", "In a classical Monte Carlo (UppASD) the cooled state orders at 2.4 K, against 3.3 K in mean field. Since that state isn't the collinear order that was calculated, neither of its temperatures is given as a value.", "The remaining notes are on the crystal's structure and ground state.", "The magnetic order is undecided, since the lowest states are too close to rank with confidence.", "The gap depends on the order: in r²SCAN and on the same k-points, another state, with opposed spins and no net moment, has a gap that is 0.06 eV wider."]}, "run_times": {"this_property": ["r²SCAN single point, 13 runs (spin-polarised): from 8 s (8 atoms, 72 k-points) to 36 s (16 atoms, 40 k-points) on 4 vCPUs (Intel Xeon), summing to 4.9 min.", "r²SCAN single point, 4 runs (spin-polarised): from 13 s (16 atoms, 45 k-points) to 28 s (32 atoms, 24 k-points) on 16 vCPUs (Intel Xeon), summing to 78 s.", "UppASD, classical Heisenberg Monte Carlo temperature scan with the model's ground state (2 spins and 20 couplings per cell, supercells of some thousands of spins): 21 s on 16 vCPUs (AMD EPYC).", "Together these used 46 vCPU-minutes."]}}